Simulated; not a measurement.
{"series": "The ions of FeClₙ(CO)4, in the gas", "what_changes": "the number of Cl ligands, n", "about": "These values are gathered from the members' own records, and the series may have further members that aren't given here. A pair of members is compared in the methods that have both. The methods disagree on it if two put it in opposite orders, each by more than any stated margin, and it's otherwise too close to tell if one is within that margin. Signs are counted likewise. A percentage is null where the mean size is within the margin. Agreement between methods doesn't show that they're right.", "quantities": [{"quantity": "the vertical ionisation energy, in eV", "methods_and_checks": ["Single points in PySCF, in a triple-zeta basis with diffuse functions (quadruple zeta for CCSD(T)), on ωB97X-D3(BJ) structures, with a shared spin–orbit shift and, unless the value is vertical, zero-point energy. A member may never have been made. The check that follows covers only the members that are marked as within it. On 24 measured vertical ionisation energies of transition metals' compounds (d⁰ and d¹⁰ halides and oxides, metallocenes and two carbonyls), ωB97M-V is off by a mean of 0.22 eV (2.3%), which passes the limit of 5% that was set beforehand, as do its trends."], "members": [{"member": "Fe(CO)4", "note": "The methods disagree on the spin of Fe(CO)4: the singlet is lower in B2GP-PLYP-D3(BJ), by up to 1.11 eV. The relaxed Fe(CO)4 is taken as the triplet in every method. In the reference determinant of B2GP-PLYP-D3(BJ), Fe(CO)4 is a mixture of spins (⟨S²⟩ is 2.44, against 2.00 for a pure triplet), which makes B2GP-PLYP-D3(BJ) less sure.", "ωB97M-V": 7.89, "PBE0-D3(BJ)": 8.25, "r²SCAN-D4": 8.56, "B2GP-PLYP-D3(BJ)": 8.41, "CCSD(T)": 8.18}, {"member": "FeCl(CO)4", "ωB97M-V": 8.19, "PBE0-D3(BJ)": 8.44, "r²SCAN-D4": 8.49, "B2GP-PLYP-D3(BJ)": 9.08}, {"member": "FeCl2(CO)4", "ωB97M-V": 9.23, "PBE0-D3(BJ)": 8.97, "r²SCAN-D4": 8.86, "B2GP-PLYP-D3(BJ)": 9.09}], "agreement": {"margin": 0.05, "all methods": {"on_each_member's_sign": {"agree": 3, "disagree": 0}, "on_each_pair's_order": {"agree": 1, "disagree": 1, "too_close_to_tell": 1}}, "PBE0-D3(BJ) against ωB97M-V": {"on_each_member's_sign": {"agree": 3, "disagree": 0}, "on_each_pair's_order": {"agree": 3, "disagree": 0}, "mean_difference": 0.117, "mean_absolute_difference_as_percent_of_the_mean_size": 3.4, "mean_absolute_difference_in_changes_between_members_as_percent_of_their_mean_size": 46.3}, "r²SCAN-D4 against ωB97M-V": {"on_each_member's_sign": {"agree": 3, "disagree": 0}, "on_each_pair's_order": {"agree": 2, "disagree": 1}, "mean_difference": 0.2, "mean_absolute_difference_as_percent_of_the_mean_size": 5.3, "mean_absolute_difference_in_changes_between_members_as_percent_of_their_mean_size": 77.6}, "B2GP-PLYP-D3(BJ) against ωB97M-V": {"on_each_member's_sign": {"agree": 3, "disagree": 0}, "on_each_pair's_order": {"agree": 2, "disagree": 0, "too_close_to_tell": 1}, "mean_difference": 0.423, "mean_absolute_difference_as_percent_of_the_mean_size": 6.1, "mean_absolute_difference_in_changes_between_members_as_percent_of_their_mean_size": 76.9}}}, {"quantity": "the adiabatic ionisation energy, in eV", "methods_and_checks": ["Single points in PySCF, in a triple-zeta basis with diffuse functions (quadruple zeta for CCSD(T)), on ωB97X-D3(BJ) structures, with a shared spin–orbit shift and, unless the value is vertical, zero-point energy. A member may never have been made. Each ion has the lowest form that any start reached. Other isomers weren't searched for, and may lie lower. The check that follows covers only the members that are marked as within it. On 23 measured adiabatic ionisation energies of transition metals' compounds (small oxides, carbonyls, Cp compounds and three monofluorides), ωB97M-V is off by a mean of 0.22 eV (2.9%), which passes the limit of 5% that was set beforehand, as do its trends."], "members": [{"member": "Fe(CO)4", "note": "It's within the check. The methods disagree on the spin of Fe(CO)4: the singlet is lower in B2GP-PLYP-D3(BJ), by up to 1.11 eV. The relaxed Fe(CO)4 is taken as the triplet in every method. The methods disagree on the spin of Fe(CO)4⁺: the quartet is lower in ωB97M-V, by up to 0.05 eV. The relaxed Fe(CO)4⁺ is taken as the doublet in every method. Its own record has more doubts.", "ωB97M-V": 6.96, "PBE0-D3(BJ)": 7.29, "r²SCAN-D4": 7.74, "B2GP-PLYP-D3(BJ)": 7.56, "CCSD(T)": 7.44}, {"member": "FeCl(CO)4", "note": "ωB97M-V lies 0.32 eV outside the other functionals' range for this value, so the main value is unsure. In smaller compounds of transition metals where it did so, CCSD(T) usually lay towards the others. The quintet of FeCl(CO)4⁺ lies too close to its singlet to be sure of its spin.", "ωB97M-V": 7.92, "PBE0-D3(BJ)": 8.24, "r²SCAN-D4": 8.4, "B2GP-PLYP-D3(BJ)": 8.94}, {"member": "FeCl2(CO)4", "ωB97M-V": 8.96, "PBE0-D3(BJ)": 8.83, "r²SCAN-D4": 8.89, "B2GP-PLYP-D3(BJ)": 9.03}], "agreement": {"margin": 0.05, "all methods": {"on_each_member's_sign": {"agree": 3, "disagree": 0}, "on_each_pair's_order": {"agree": 3, "disagree": 0}}, "PBE0-D3(BJ) against ωB97M-V": {"on_each_member's_sign": {"agree": 3, "disagree": 0}, "on_each_pair's_order": {"agree": 3, "disagree": 0}, "mean_difference": 0.173, "mean_absolute_difference_as_percent_of_the_mean_size": 3.3, "mean_absolute_difference_in_changes_between_members_as_percent_of_their_mean_size": 23.0}, "r²SCAN-D4 against ωB97M-V": {"on_each_member's_sign": {"agree": 3, "disagree": 0}, "on_each_pair's_order": {"agree": 3, "disagree": 0}, "mean_difference": 0.397, "mean_absolute_difference_as_percent_of_the_mean_size": 5.6, "mean_absolute_difference_in_changes_between_members_as_percent_of_their_mean_size": 42.5}, "B2GP-PLYP-D3(BJ) against ωB97M-V": {"on_each_member's_sign": {"agree": 3, "disagree": 0}, "on_each_pair's_order": {"agree": 3, "disagree": 0}, "mean_difference": 0.563, "mean_absolute_difference_as_percent_of_the_mean_size": 7.1, "mean_absolute_difference_in_changes_between_members_as_percent_of_their_mean_size": 47.5}}}, {"quantity": "the adiabatic electron affinity, in eV", "methods_and_checks": ["Single points in PySCF, in a triple-zeta basis with diffuse functions (quadruple zeta for CCSD(T)), on ωB97X-D3(BJ) structures, with a shared spin–orbit shift and, unless the value is vertical, zero-point energy. A member may never have been made. Each ion has the lowest form that any start reached. Other isomers weren't searched for, and may lie lower. The check that follows covers only the members that are marked as within it. On 36 measured adiabatic electron affinities of transition metals' compounds (mostly oxides and carbonyls, with only two halides), ωB97M-V is off by a mean of 0.20 eV (9.8%), which passes the limit of 12% that was set beforehand, as do its trends."], "members": [{"member": "Fe(CO)4", "note": "The methods disagree on the spin of Fe(CO)4: the singlet is lower in B2GP-PLYP-D3(BJ), by up to 1.11 eV. The relaxed Fe(CO)4 is taken as the triplet in every method. ωB97M-V is 0.45 eV from CCSD(T) for this value, so the main value is unsure. Its own record has more doubts.", "ωB97M-V": 1.92, "PBE0-D3(BJ)": 2.18, "r²SCAN-D4": 2.58, "B2GP-PLYP-D3(BJ)": 2.08, "CCSD(T)": 2.38}, {"member": "FeCl(CO)4", "note": "The double hybrid lies 0.98 eV outside the other functionals' range for this value. Either side may be wrong, as where one determinant describes a species badly.", "ωB97M-V": 2.27, "PBE0-D3(BJ)": 2.48, "r²SCAN-D4": 2.85, "B2GP-PLYP-D3(BJ)": 3.83}, {"member": "FeCl2(CO)4", "note": "ωB97M-V lies 0.33 eV outside the other functionals' range for this value, so the main value is unsure. In smaller compounds of transition metals where it did so, CCSD(T) usually lay towards the others. ", "ωB97M-V": 2.04, "PBE0-D3(BJ)": 2.36, "r²SCAN-D4": 2.43, "B2GP-PLYP-D3(BJ)": 2.64}], "agreement": {"margin": 0.05, "all methods": {"on_each_member's_sign": {"agree": 3, "disagree": 0}, "on_each_pair's_order": {"agree": 2, "disagree": 1}}, "PBE0-D3(BJ) against ωB97M-V": {"on_each_member's_sign": {"agree": 3, "disagree": 0}, "on_each_pair's_order": {"agree": 3, "disagree": 0}, "mean_difference": 0.263, "mean_absolute_difference_as_percent_of_the_mean_size": 12.7, "mean_absolute_difference_in_changes_between_members_as_percent_of_their_mean_size": 31.4}, "r²SCAN-D4 against ωB97M-V": {"on_each_member's_sign": {"agree": 3, "disagree": 0}, "on_each_pair's_order": {"agree": 2, "disagree": 1}, "mean_difference": 0.543, "mean_absolute_difference_as_percent_of_the_mean_size": 26.2, "mean_absolute_difference_in_changes_between_members_as_percent_of_their_mean_size": 77.1}, "B2GP-PLYP-D3(BJ) against ωB97M-V": {"on_each_member's_sign": {"agree": 3, "disagree": 0}, "on_each_pair's_order": {"agree": 3, "disagree": 0}, "mean_difference": 0.773, "mean_absolute_difference_as_percent_of_the_mean_size": 37.2, "mean_absolute_difference_in_changes_between_members_as_percent_of_their_mean_size": 400.0}}}, {"quantity": "the peak of the total cross section for ionisation by electrons, in Å²", "methods_and_checks": ["The binary-encounter-Bethe (BEB) model, on PySCF's Hartree–Fock orbitals with its threshold moved to DFT's ionisation energy, or on G₀W₀'s levels from ωB97X-D3(BJ). Both have core potentials beyond Ne. On 1 measured peak cross section of a transition metal's compound, BEB on Hartree–Fock's levels is off by 0.30 Å² (2.0%), but that is too few to judge."], "members": [{"member": "Fe(CO)4", "note": "The methods disagree on the spin of Fe(CO)4: the singlet is lower in B2GP-PLYP-D3(BJ), by up to 1.11 eV. The relaxed Fe(CO)4 is taken as the triplet in every method. In the reference determinant of B2GP-PLYP-D3(BJ), Fe(CO)4 is a mixture of spins (⟨S²⟩ is 2.44, against 2.00 for a pure triplet), which makes B2GP-PLYP-D3(BJ) less sure.", "BEB on Hartree–Fock's levels": 12.8, "BEB on G₀W₀'s levels": 16.0}, {"member": "FeCl(CO)4", "BEB on Hartree–Fock's levels": 15.6, "BEB on G₀W₀'s levels": 18.7}, {"member": "FeCl2(CO)4", "BEB on Hartree–Fock's levels": 19.3, "BEB on G₀W₀'s levels": 21.9}], "agreement": {"BEB on G₀W₀'s levels against BEB on Hartree–Fock's levels": {"on_each_member's_sign": {"agree": 3, "disagree": 0}, "on_each_pair's_order": {"agree": 3, "disagree": 0}, "mean_difference": 2.97, "mean_absolute_difference_as_percent_of_the_mean_size": 18.7, "mean_absolute_difference_in_changes_between_members_as_percent_of_their_mean_size": 9.2}}}, {"quantity": "the mean static electronic polarisability, in Å³", "methods_and_checks": ["ωB97M-V without its VV10 term, in PySCF, with all electrons in x2c-TZVPPall and diffuse functions. The polarisability is the electronic part alone, from the dipole in small static fields. The check that follows covers only the members that are marked as within it. On 16 measured polarisabilities (of hydrides, halides, three metallocenes and OsO4), ωB97M-V is off by a mean of 0.31 Å³ (3.6%), which passes the limit of 6% that was set beforehand, as do its trends."], "members": [{"member": "Fe(CO)4", "note": "The methods disagree on the spin of Fe(CO)4: the singlet is lower in B2GP-PLYP-D3(BJ), by up to 1.11 eV. The relaxed Fe(CO)4 is taken as the triplet in every method. In the reference determinant of B2GP-PLYP-D3(BJ), Fe(CO)4 is a mixture of spins (⟨S²⟩ is 2.44, against 2.00 for a pure triplet), which makes B2GP-PLYP-D3(BJ) less sure.", "ωB97M-V": 14.2}, {"member": "FeCl(CO)4", "ωB97M-V": 15.1}, {"member": "FeCl2(CO)4", "ωB97M-V": 16.5}]}]}